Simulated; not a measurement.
{"formula": "AlTa3(PO4)6", "space_group": "R3", "property": "Seebeck coefficient against doping and temperature", "of": {"carriers": "electrons"}, "method": {"name": "Boltzmann equation at a constant relaxation time, on HSE06's bands with spin–orbit coupling, as our own script fitted them to its levels and r²SCAN's", "program": "The DFT code and BoltzTraP2 26.3.1", "known_error": "In our only tests with gaps over 1 eV in r²SCAN, on three oxides and TiCoSb, whose gaps reach 2.2 eV, it fell short of all 14 measured coefficients, typically by a third."}, "notes": ["BoltzTraP2 interpolated the bands from 21 k-points that symmetry leaves distinct, and misses further points near the edges by about 5 meV.", "Each mass is that of one parabolic band with as many electrons and the same conductivity or Seebeck coefficient.", "The values without an axis are for grains of all orientations side by side.", "While one sign of carrier conducts, the coefficient depends on how the relaxation time changes with energy, and not on its length. The second set of values has scattering in proportion to the density of states, which in doped crystals missed measurements by more, nearly always falling short, and sometimes had the wrong sign.", "The highest power factor is sought among the dopings of 10¹⁷ to 10²¹ per cm³ that give the coefficient the carriers' own sign, and leave the Fermi level within 0.5 eV of the gap.", "Doping only moves the Fermi level in the static crystal's bands, which is crude at 10²¹ per cm³. Phonon drag and polarons are left out, and whether the crystal can be so doped or so heated isn't calculated.", "The remaining notes are on the crystal's structure and ground state.", "In a wide-gap oxide of Ti, V, Nb, Ta, Mo or W, the gap in r²SCAN is typically 0 to 15% below the measured edge of absorption, by our tests."], "caution": "Some of these results are doubtful; see the notes after them.", "structure": {"cell": {"a": 8.584, "c": 22.076}, "sites": [["Al", "3a", 0, 0, 0.0004], ["Ta", "3a", 0, 0, 0.2169], ["Ta", "3a", 0, 0, 0.4994], ["Ta", "3a", 0, 0, 0.7151], ["P", "9b", 0.0045, 0.7272, 0.1042], ["P", "9b", 0.0144, 0.296, 0.6083], ["O", "9b", 0.0183, 0.1975, 0.265], ["O", "9b", 0.0324, 0.2005, 0.5517], ["O", "9b", 0.0357, 0.8303, 0.7633], ["O", "9b", 0.0415, 0.844, 0.0501], ["O", "9b", 0.1641, 0.6927, 0.8294], ["O", "9b", 0.1668, 0.4674, 0.329], ["O", "9b", 0.1645, 0.6966, 0.1156], ["O", "9b", 0.1799, 0.4722, 0.6177]], "relaxed_in": "r²SCAN", "starting_structure": "a guess, made by putting other elements into another crystal's structure, and relaxing or resizing it with learned potentials"}, "values": {"net_doping_per_cm3": [1e+18, 1e+19, 1e+20, 1e+21], "seebeck_coefficient_microvolt_per_K": {"300 K": [-696, -498, -301, -112], "600 K": [-757, -558, -360, -162], "900 K": [-785, -587, -388, -188]}, "seebeck_coefficient_with_scattering_by_density_of_states_microvolt_per_K": {"300 K": [-617, -419, -227, -72], "600 K": [-721, -522, -325, -139], "900 K": [-765, -567, -369, -174]}, "seebeck_coefficient_by_axis_microvolt_per_K": {"a": {"300 K": [-701, -503, -305, -110], "600 K": [-751, -553, -354, -153], "900 K": [-778, -580, -381, -180]}, "c": {"300 K": [-681, -483, -288, -120], "600 K": [-771, -572, -375, -183], "900 K": [-800, -602, -404, -205]}}, "conductivity_over_relaxation_time_1e18_per_ohm_m_s": {"300 K": [0.0032, 0.032, 0.31, 2.3], "600 K": [0.0018, 0.018, 0.18, 1.5], "900 K": [0.0013, 0.013, 0.13, 1.1]}, "conductivity_over_relaxation_time_by_axis_1e18_per_ohm_m_s": {"a": {"300 K": [0.0035, 0.035, 0.34, 2.6], "600 K": [0.002, 0.02, 0.19, 1.6], "900 K": [0.0013, 0.013, 0.13, 1.1]}, "c": {"300 K": [0.0027, 0.027, 0.26, 1.7], "600 K": [0.0016, 0.016, 0.15, 1.3], "900 K": [0.0012, 0.012, 0.12, 1.1]}}, "fermi_level_above_the_conduction_band_bottom_eV": {"300 K": [-0.15, -0.09, -0.03, 0.04], "600 K": [-0.37, -0.25, -0.13, 0.0], "900 K": [-0.6, -0.42, -0.24, -0.05]}, "conductivity_mass_in_electron_masses": {"300 K": [8.7, 8.7, 9.0, 12], "600 K": [15, 15, 16, 18], "900 K": [22, 22, 22, 25]}, "seebeck_mass_in_electron_masses": {"300 K": [4.8, 4.8, 4.8, 4.2], "600 K": [3.8, 3.8, 3.8, 3.4], "900 K": [3.2, 3.2, 3.2, 2.9]}, "highest_power_factor_over_relaxation_time_1e10_W_per_m_K2_s": {"300 K": 3.9, "600 K": 4.2, "900 K": 4.0}, "doping_at_that_power_factor_per_cm3": {"300 K": 4e+20, "600 K": 7e+20, "900 K": 9e+20}, "seebeck_coefficient_at_that_power_factor_microvolt_per_K": {"300 K": -186, "600 K": -195, "900 K": -198}, "gap_of_these_bands_eV": 5.28}, "ground_state": {"method": "r²SCAN", "program": "dft", "energy_above_hull_meV_per_atom": 0, "magnetic_order": "none"}, "notes_on_the_results": {"notes": ["The electrons are so heavy that they may hop rather than move in bands, which the calculation assumes.", "The bands are r²SCAN's, corrected by a fit to HSE06's own levels at 23 k-points. Near the edges the fit misses a point that is left out of it by about 1 meV, on average.", "The bands have a gap of 5.28 eV, against a gap of 4.13 eV in r²SCAN with spin–orbit coupling.", "Within 0.3 eV of their bottom, the conduction bands have minima at a point near k = (0, 0, 0.5) (2 valleys, in one spin–orbit branch), at the zone-boundary point k = (0, 0, 1.5) (one valley, in one spin–orbit branch, 0.02 eV higher), at Γ (one valley, 0.08 eV higher), at the zone-boundary point k = (0, 0.5, 1) (3 valleys, in one spin–orbit branch, 0.15 eV higher) and further off at other points. Here k is in the reciprocal axes of the conventional cell. Valleys with a barrier of under 15 meV between them count as one. Where the coupling parts the spins, a valley that is named for a point may lie beside it."]}, "run_times": {"this_property": ["r²SCAN+SOC single point with band energies, 4 runs (34 atoms, 25 k-points): from 13 s (bands at 4 k-points) to 1.9 min (bands at 31 k-points) on 16 vCPUs, summing to 2.7 min.", "Gaussian-process model of a hybrid's correction to the bands, 3 runs: 1 to 2 s each on 4 vCPUs (AMD EPYC), summing to 4 s.", "HSE06+SOC single point with band energies, 3 runs (34 atoms, 2×2×2 k-mesh, light settings): from 2.2 min (bands at 1 k-point) to 7.6 min (bands at 9 k-points) on 32 vCPUs (Intel Xeon), summing to 16 min.", "BoltzTraP2, band interpolation and Boltzmann transport (34 atoms, 46 bands, 21 irreducible k-points): 12 s on 4 vCPUs (AMD EPYC).", "BoltzTraP2, band interpolation and search for valleys (34 atoms, 46 bands, 21 irreducible k-points): 4 s on 4 vCPUs (AMD EPYC).", "Together these used 9.3 vCPU-hours."]}}